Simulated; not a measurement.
{"formula": "Tl5AsBr8", "space_group": "F-43m", "property": "electric field gradients and quadrupole couplings", "method": {"name": "r²SCAN+rVV10", "program": "dft", "known_error": "In our tests on 74 crystals, 83 quadrupole couplings of various elements lay typically 10% from the measured ones, and within 25% four times in five, though small ones can be far off."}, "notes": ["The gradients are for atoms at rest. Vzz is the tensor's principal value of largest size. A coupling is the size of eQVzz/h, for the isotope's tabulated quadrupole moment Q (Stone, IAEA, INDC(NDS)-0833, 2021). A site's number counts its element's sites in the structure's order.", "Spin–orbit coupling is left out, which can move the gradients at and beside Tl. In our tests it moved some heavy elements' by next to nothing, and Bi's in Bi₂Se₃ by over half.", "The remaining notes are on the crystal's structure and ground state.", "Without spin–orbit coupling, the gap in r²SCAN+rVV10 of a halide of Tl or Pb is typically about 10% too narrow."], "values": {"sites": {"Tl1": {"Vzz_1e21_V_per_m2": 0.0}, "Tl2": {"Vzz_1e21_V_per_m2": -7.1, "asymmetry": 0.0}, "As": {"Vzz_1e21_V_per_m2": 0.0}, "Br1": {"Vzz_1e21_V_per_m2": 35.2, "asymmetry": 0.0, "Vzz_axis": "along ⟨111⟩ (towards a neighbouring As)", "isotope": "79Br", "quadrupole_coupling_size_MHz": 263, "highest_NQR_line_MHz": 131}, "Br2": {"Vzz_1e21_V_per_m2": 0.93, "asymmetry": 0.0, "Vzz_axis": "along ⟨111⟩ (towards a neighbouring Tl)", "isotope": "79Br", "quadrupole_coupling_size_MHz": 6.98, "highest_NQR_line_MHz": 3.49}}}, "structure": {"cell": {"a": 13.106}, "sites": [["Tl", "4a", 0, 0, 0], ["Tl", "16e", 0.6243, 0.6243, 0.6243], ["As", "4c", 0.25, 0.25, 0.25], ["Br", "16e", 0.3608, 0.3608, 0.3608], ["Br", "16e", 0.8609, 0.8609, 0.8609]], "relaxed_in": "r²SCAN+rVV10", "starting_structure": "a calculated one from the Alexandria database"}, "ground_state": {"method": "r²SCAN+rVV10", "program": "dft", "energy_above_hull_meV_per_atom": 130, "magnetic_order": "none"}, "notes_on_the_results": {"notes": ["By Löwdin's projections, Br1's p orbital along the axis of Vzz holds 1.50 electrons, and the two across it 1.87 each on average; Br2's p orbital along the axis of Vzz holds 1.77 electrons, and the two across it 1.80 each on average. These counts move charge from anions to cations, so they compare only between sites with like neighbours, and to about 0.03 electron. In our tests such counts followed large changes of a gradient, but not always those of about 10%.", "We haven't compared a gradient at Tl2 with measurement, so the known error doesn't cover it."]}, "run_times": {"this_property": ["r²SCAN+rVV10 single point with electric field gradients (14 atoms, 4×4×4 k-mesh): 41 s on 4 vCPUs (Intel Xeon).", "r²SCAN+rVV10 single point (14 atoms, 4×4×4 k-mesh): 44 s on 4 vCPUs (Intel Xeon).", "Together these used 5.7 vCPU-minutes."]}}